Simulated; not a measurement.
{"formula": "CuGe3P4", "space_group": "Pmn2_1", "property": "Bader charges", "method": {"name": "r²SCAN, with Bader's analysis of the density", "program": "our DFT code", "known_error": "In our tests on over 100 crystals, our DFT code's and VASP's mean charges of an element differed by 0.01 e in the median, and by about 0.3 e at most, in perchlorates, where our DFT code's match a calculation with all the electrons."}, "notes": ["A Bader charge is not an oxidation state: in a salt it's usually smaller, and in an alloy it also counts how the atoms share the space.", "Our own script averages the atoms' charges, and gives any maximum of the density on a bond between two like atoms of a non-metal or metalloid to those atoms.", "Electrons between the atoms, as in an electride, count as an atom's unless the density has a maximum there."], "values": {"mean_charges_e": {"Cu": 0.29, "Ge": 0.69, "P": -0.59}, "mean_basin_volumes_Å3": {"Cu": 14.3, "Ge": 17.0, "P": 22.6}}, "structure": {"cell": {"a": 8.08, "b": 6.311, "c": 6.117}, "sites": [["Cu", "2a", 0, 0.1714, 0], ["Ge", "2a", 0, 0.8217, 0.497], ["Ge", "4b", 0.2478, 0.326, 0.4948], ["P", "2a", 0, 0.1729, 0.3682], ["P", "2a", 0, 0.8298, 0.8826], ["P", "4b", 0.2416, 0.3194, 0.8808]], "relaxed_in": "r²SCAN", "starting_structure": "a calculated one from the Alexandria database"}, "ground_state": {"method": "r²SCAN", "program": "our DFT code", "energy_above_hull_meV_per_atom": 62, "magnetic_order": "none"}, "run_times": {"this_property": ["Our DFT code, r²SCAN single point with Bader charges (16 atoms, 300 k-points): 22 s on 16 vCPUs (AMD EPYC)."]}}